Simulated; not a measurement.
{"formula": "DyBi2O4I", "space_group": "P4/mmm", "property": "point defect", "of": {"defect": "F on O's site"}, "method": {"name": "HSE06 supercell at one k-point, with the atoms held where r²SCAN left them after a search in PBEsol, and corrected for its size", "program": "VASP 6.6.1, with our DFT code for the band gap and the permittivities, and pydefect 0.10.1 for the correction"}, "notes": ["Charges from +1 to −1 were calculated, in a supercell of 64 atoms whose images lie 11.1 Å apart. There, at one mean-value k-point, away from Γ, VASP relaxed eleven defect structures with PBEsol, and then, with r²SCAN, the best at each charge that the defect held. A relaxation stops, often at its first step in the second functional, once it is predicted to gain under 4 meV more in the first or 8 meV in the second, and that gain is counted. One that runs out of steps may have up to 50 meV left. The size correction (after Kumagai and Oba) uses a static permittivity of 18 to 29 by axis.", "Only the nearest neighbours are listed, so longer bonds may be left out.", "A shallow level's depth isn't the hybrid's own, since the model takes its mass and permittivity from the study in r²SCAN.", "The remaining notes are on the crystal's structure and ground state.", "Dy is calculated as trivalent, with its 4f electrons held in the core, so their moment and levels are left out. Its PAW file is pslibrary's, regenerated with an added f projector that was set by agreement with VASP.", "The gap in r²SCAN is typically 20 to 30% too narrow, by our tests.", "With spin–orbit coupling a gap in r²SCAN is usually too narrow, so it needn't be nearer the real one than the gap without.", "The ground state's values with spin–orbit coupling are our DFT code's without it, plus the changes that VASP finds in r²SCAN, since our DFT code can't add it with our PAW files that hold 4f electrons in the core."], "caution": "Some of these results are doubtful; see the notes after them.", "values": {"host_band_gap_eV": 2.17, "stable_charges": [1, 0], "transition_levels": [{"charges": "+1/0", "above_valence_band_eV": 2.17, "below_conduction_band_eV": 0.0, "kind": "shallow donor"}]}, "structure": {"cell": {"a": 3.907, "c": 9.677}, "sites": [["Dy", "1a", 0, 0, 0], ["Bi", "2h", 0.5, 0.5, 0.2543], ["O", "4i", 0, 0.5, 0.1414], ["I", "1b", 0, 0, 0.5]], "relaxed_in": "r²SCAN", "starting_structure": "a measured one from the Crystallography Open Database"}, "ground_state": {"method": "r²SCAN", "program": "our DFT code", "energy_above_hull_meV_per_atom": 0, "magnetic_order_without_4f_moments": "none"}, "notes_on_the_results": {"notes": ["VASP then ran HSE06 on two of the defect's structures and on the perfect cell, with the atoms held. Those are the states that were stable in r²SCAN or might become so, and the hybrid hasn't tested any other charge. The valence-band top is the perfect cell's highest level, moved by r²SCAN's step from its k-point to the true top, and the gap of 2.2 eV is HSE06's by our DFT code. These values leave out spin–orbit coupling, which narrows the ground state's gap by 0.36 eV. The 4f electrons of Dy are held in the core, so any band edge, level or trapping that they would bring is left out.", "As the Fermi level rises through the gap, the defect's charge goes from +1 to 0. (+1/0) is shallow: no deeper state of its electron was found, and a hydrogen-like model with a calculated band mass of 0.24 free-electron masses binds it by under 0.01 eV. No negative state was found to be stable in the gap.", "Counting from the valence-band top, the study from r²SCAN's energies, in the same gap, has (+1/0) shallow, under 0.01 eV from the conduction-band bottom by a hydrogen-like model.", "At a charge of +1, it has 2 Bi at 2.41 Å, 2 Dy at 2.48 Å and 5 O at 2.71 Å, where O had 2 Bi at 2.24 Å, 2 Dy at 2.39 Å and 5 O at 2.74 to 2.76 Å.", "In HSE06 some of the charge is in a band at a charge of 0, so that state is left out.", "At a charge of −1 the extra electrons spread widely from each of the search's usual starting structures that settled in PBEsol, whose conduction band lies too low. So four distorted starting structures were relaxed again at a k-point where that band lies 0.63 eV higher. The lowest structure that kept those electrons localised was relaxed in r²SCAN at the usual k-point, and kept them there too.", "These further numbers aren't settled. A state at a charge of 0 isn't counted, since some of the charge is in a band. If it is counted, then by HSE06's own states, at +1 and 0, (+1/0) lies 0.50 eV inside the conduction band. The energy of so spread an electron depends on the cell. At its one k-point, the perfect crystal's lowest empty level lies 0.72 eV above the conduction-band bottom, and the electron gains up to 0.11 eV by exchange with itself.", "The remaining notes are on the crystal's structure and ground state.", "The ground state's band edges weren't searched for again with spin–orbit coupling, so its gap with that may be too wide."], "on_the_method": {"known_error": "Twenty donors' levels were 0.13 eV from measured ones on average, but the eight deeper than 0.1 eV were 0.3 off and the worst 1.2."}}, "run_times": {"this_property": ["Our DFT code, r²SCAN single point, 2 runs (8 atoms): 6 s (64 k-points) and 8 s (256 k-points) on 4 vCPUs (AMD EPYC).", "Our DFT code, HSE06 single point with band energies (8 atoms, 64 k-points, bands at 1 k-point): 21 s on 16 vCPUs (AMD EPYC).", "Our DFT code, r²SCAN single point with band energies (8 atoms, 128 k-points, bands at 4 k-points): 7 s on 4 vCPUs (AMD EPYC).", "Our DFT code, r²SCAN DFPT Γ-point phonons, permittivity and Born charges with their ground state (8 atoms, 100 k-points, 400-point k-mesh for the field's response in a reduced basis, 864-point k-mesh for the sum of the electric susceptibility): 1.9 min on 16 vCPUs (AMD EPYC).", "pydefect, finite-size charge corrections, 13 runs: 2 to 4 s each on 4 vCPUs, summing to 32 s.", "Its runs, timed or not, include those on the perfect crystal, and the semilocal search for the defect's structures."]}}